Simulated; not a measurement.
{"formula": "Ag3CrS4", "space_group": "I-42m", "property": "magnetic ground state among collinear orders", "method": {"name": "r²SCAN", "program": "dft", "known_error": "On metals of V to Ni other than oxides and halides in our tests, it told rightly whether a magnet has a net moment or is an antiferromagnet in 82 of 96, made strong magnets' net moments 14% too large on average, and gave moments to 13 of 22 that have no magnetic order. Its competing phases and elements may have used any of our builds. Put on one zero, their energies agreed within 0.13 meV per atom in nine of ten, but about one magnetic run in fifty ended in another state."}, "notes": ["The moments are spins alone, and a site's is that within a sphere whose radius is about 0.4 of its atom's shortest bond.", "A label such as Ag1 counts that element's sites, in the structure's order.", "The polarisation is averaged over about 0.1 eV.", "In our tests r²SCAN made most magnetic metals' net moments too large, a few by over half. A weak moment can be several times too large, and even a large one may not be real.", "Without a U, r²SCAN can turn an insulating sulfide or selenide with moments into a metal, as r²SCAN did GaV₄S₈ in our tests, though most such metals had no gap in HSE06 either."], "caution": "Some of these results are doubtful; see the notes after them.", "structure": {"cell": {"a": 5.647, "c": 10.927}, "sites": [["Ag", "2a", 0, 0, 0], ["Ag", "4d", 0, 0.5, 0.25], ["Cr", "2b", 0, 0, 0.5], ["S", "8i", 0.2219, 0.2219, 0.3883]], "relaxed_in": "r²SCAN", "starting_structure": "a calculated one from the Alexandria database"}, "values": {"magnetic_order": "ferromagnetic", "kind_of_order_is_decided_in_this_method": true, "net_moment_μB_per_formula_unit": 1.0, "magnetisation_T": 0.067, "site_moments_μB": {"Ag1": -0.06, "Ag2": -0.05, "Cr": 1.45, "S": -0.09}, "spin_polarisation_at_fermi_level_percent": 95, "whole_band_gap_of_the_insulating_spin_eV": 1.26, "list_of_orders": [{"order": "parallel spins", "energy_meV_per_magnetic_atom": 0}, {"order": "spins opposed in none of the Cr–Cr pairs at 5.65 Å and all at 6.77 Å", "energy_meV_per_magnetic_atom": 12.2}, {"order": "spins opposed in 1/4 of the Cr–Cr pairs at 5.65 Å and 1/4 at 6.77 Å", "energy_meV_per_magnetic_atom": 25}, {"order": "spins opposed in half of the Cr–Cr pairs at 5.65 Å and half at 6.77 Å", "energy_meV_per_magnetic_atom": 61}, {"order": "spins opposed in all of the Cr–Cr pairs at 5.65 Å and half at 6.77 Å", "energy_meV_per_magnetic_atom": 117}]}, "ground_state": {"method": "r²SCAN", "program": "dft", "energy_above_hull_meV_per_atom": 120}, "notes_on_the_results": {"notes": ["By their coarse meshes of k-points, the list's energies can be several meV off.", "This is the lowest state found from 11 collinear starts. The list's distances and energies, per Cr, are from rougher runs with fewer k-points, on the structure relaxed from parallel spins. With the full k-points, and relaxed only where that promised a gain, the best other state lies 9.9 meV per Cr higher. The list leaves out the state without moments, which lies at +394.", "It is a half-metal, with its gap in the minority spin."]}}